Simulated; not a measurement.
{"formula": "CaB5O8(OH)·H2O", "space_group": "P2_1/c", "property": "band gap", "method": {"name": "HSE06, without phonons or spin–orbit coupling, but for the values that name the coupling", "program": "dft"}, "notes": ["Coordinates of k are in the reciprocal axes of the conventional cell."], "structure": {"cell": {"a": 6.511, "b": 19.355, "c": 6.513, "beta": 119.4}, "sites": [["Ca", "4e", 0.1813, 0.1933, 0.0414], ["H", "4e", 0.1213, 0.0391, -0.0542], ["H", "4e", 0.1764, 0.5426, 0.093], ["H", "4e", 0.374, 0.0519, 0.1571], ["B", "4e", 0.0872, 0.155, 0.551], ["B", "4e", 0.2222, 0.6841, 0.3487], ["B", "4e", 0.3229, 0.6716, 0.0417], ["B", "4e", 0.3239, 0.0491, 0.6478], ["B", "4e", 0.4866, 0.6599, 0.7685], ["O", "4e", 0.0099, 0.1912, 0.3204], ["O", "4e", 0.0921, 0.6659, 0.8764], ["O", "4e", 0.1082, 0.0813, 0.5249], ["O", "4e", 0.2149, 0.0718, 0.0677], ["O", "4e", 0.2724, 0.6905, 0.5745], ["O", "4e", 0.3, 0.1884, 0.7257], ["O", "4e", 0.3337, 0.5217, 0.1632], ["O", "4e", 0.3902, 0.6721, 0.282], ["O", "4e", 0.4733, 0.5855, 0.7393], ["O", "4e", 0.5023, 0.6781, 0.9968]], "relaxed_in": "r²SCAN+rVV10", "starting_structure": "a measured one from the Crystallography Open Database"}, "values": {"band_gap_eV": 7.33, "gap_type": "indirect", "valence_top_at": "zone-boundary point k = (0.5, 0, 0)", "conduction_bottom_at": "Γ", "least_direct_gap_eV": 7.4, "least_direct_gap_at": "Γ", "band_gap_with_spin_orbit_eV": 7.33}, "ground_state": {"method": "r²SCAN+rVV10", "program": "dft", "energy_above_hull_meV_per_atom": 8, "band_gap_eV": 6.05, "magnetic_order": "none"}, "notes_on_the_results": {"notes": ["Spin–orbit coupling doesn't change the gap in r²SCAN on this structure, and so is taken not to change HSE06's."], "on_the_method": {"known_error": "In our tests on 19 crystals other than halides to which it gave over 6 eV, HSE06 missed the measured gap, mostly an edge of absorption, by 0.65 eV on average, and was usually too narrow."}}, "run_times": {"this_property": ["HSE06 single point with band energies (76 atoms, 9 k-points, bands at 7 k-points): 41 s on 32 vCPUs (AMD EPYC).", "r²SCAN single point, 2 runs (76 atoms): 13 s (12 k-points) and 36 s (72 k-points) on 16 vCPUs (AMD EPYC).", "r²SCAN single point with band energies, 3 runs (76 atoms, 12 k-points): from 15 s (bands at 10 k-points) to 41 s (bands at 54 k-points) on 16 vCPUs (AMD EPYC), summing to 81 s.", "r²SCAN+SOC single point with band energies (76 atoms, 12 k-points, with a search for the band edges over many further k-points): 48 s on 16 vCPUs (AMD EPYC).", "Together these used 69 vCPU-minutes.", "Of these, the runs added for a study of the band edges with spin–orbit coupling (methods run: r²SCAN, r²SCAN+SOC) used 47 vCPU-minutes.", "A calculation may also rest on runs that weren't added for it."]}}